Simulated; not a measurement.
{"formula": "Mg2ZnAl", "space_group": "Cm", "property": "plasma frequency and Fermi velocity", "method": {"name": "r²SCAN", "program": "The DFT code and BoltzTraP2 26.3.1", "known_error": "In our tests on 28 metals, its plasma frequencies missed the measured ones by 13% in the median and were mostly too high, most of all in the magnets Fe and FeSn, at 1.7 and 2.6 times the measured."}, "notes": ["BoltzTraP2 interpolated the bands from 2118 irreducible k-points. The sums over the Fermi surface are at 300 K, without spin–orbit coupling. The plasma frequency is Drude's, unscreened. All electrons are taken to have one mean free path λ, which isn't calculated. Correlations that make electrons heavier are left out."], "caution": "The crystal's structure or ground state is in some doubt; see the notes after the results.", "structure": {"cell": {"a": 10.497, "b": 3.026, "c": 4.978, "beta": 110.46}, "sites": [["Mg", "2a", 0, 0, 0], ["Mg", "2a", 0.2184, 0, 0.6384], ["Zn", "2a", 0.4698, 0, 0.4912], ["Al", "2a", 0.7597, 0, 0.1658]], "relaxed_in": "r²SCAN", "starting_structure": "a calculated one from the Alexandria database"}, "values": {"plasma_frequency_eV": 8.25, "rms_fermi_velocity_1e5_m_per_s": 11.6, "resistivity_times_mean_free_path_1e-16_ohm_m2": 8.83, "lowest_plasma_frequency_eV": 7.51, "highest_plasma_frequency_eV": 9.01, "resistivity_times_mean_free_path_along_best_axis_1e-16_ohm_m2": 7.65, "resistivity_times_mean_free_path_along_worst_axis_1e-16_ohm_m2": 10.2}, "ground_state": {"method": "r²SCAN", "program": "dft", "energy_above_hull_meV_per_atom": 81, "magnetic_order": "none"}, "notes_on_the_results": {"notes": ["The plasma frequency is 9.01 eV at 18° from [101], 8.17 along b and 7.51 at 23° from [10−1], with a root mean square of 8.25. On their own k-mesh, these sums have 0.36 states per eV and atom at the Fermi level.", "The resistivity times λ is 7.65 × 10⁻¹⁶ Ω m² at 19° from [101], 9.02 along b and 10.2 at 22° from [10−1], with a harmonic mean of 8.83.", "The remaining notes are on the crystal's structure and ground state.", "Another structure of this formula, one from Alexandria in space group Pm, lies 36 meV per atom below the crystal."]}, "run_times": {"this_property": ["r²SCAN single point with band energies, 3 runs (4 atoms, 640 k-points): from 9 s (bands at 282 k-points) to 20 s (bands at 320 k-points) on 4 vCPUs, summing to 45 s.", "r²SCAN single point with band energies, 2 runs (4 atoms, 640 k-points): 7 s (bands at 796 k-points) and 11 s (bands at 2,118 k-points) on 16 vCPUs.", "BoltzTraP2, band interpolation and Boltzmann transport, 3 runs (4 atoms, 4 bands): from 6 s (282 irreducible k-points) to 20 s (2,118 irreducible k-points) on 4 vCPUs (AMD EPYC), summing to 33 s.", "Together these used 10 vCPU-minutes."]}}